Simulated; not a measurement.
{"what": "Modifying a surface, as before an etch: added HF, on a rearranged form of amorphous SiO₂ with OH", "coverage": "8 HF molecules in the cell, which is 5.5 per nm²", "series": "The coverage changes, through 1, 2, 4, 6 and 8 in the cell.", "method": "Plane-wave PAW DFT in our DFT code, with a smooth cutoff centred on 570 eV, a Γ-centred 2×2 mesh, a dipole correction, and Gaussian smearing of 0.02 eV, extrapolated to zero. Slabs and gases were relaxed in r²SCAN+rVV10. RPBE, rev-vdW-DF2 and HSE06 are single points on the r²SCAN+rVV10 structures and lattice, and of those only rev-vdW-DF2 has dispersion. The cell keeps the untreated lattice, so a modified layer can be strained. Energies have no zero-point, thermal or spin–orbit terms, and none is a barrier. Each slab's energy had a search for lower electronic states, spin-polarised ones included (a lighter one in HSE06). Each gas is the lowest of a few shapes, in each functional's own lowest spin, which needn't be the measured ground state.", "starting_surface": "H₁₂O₆₀Si₂₉, over 145.1 Å². The slab was cut from a glass that the learned potential PET-MAD-S 1.6 quenched from the melt, and that r²SCAN+rVV10 relaxed to zero stress. Its lower part is held, and the cut bonds there are capped with H or OH. That potential chose which silanols to condense, and annealed the top, and r²SCAN+rVV10 then chose among several forms. This is one patch of 1.5 nm² of one glass, whose sites differ from each other and from other patches'. It has strained small rings, and hollows about 5 Å deep. All that, and any count in its name, describes the surface as it was first made. A further search with nothing added, on learned potentials and then in DFT, found a rearranged form, which is the start here. Its energy against the first, in eV a cell, is -1.62 in r²SCAN+rVV10, -2.00 in RPBE and -1.62 in rev-vdW-DF2. Back bonds broken: 3 Si–O. New ones: 2 Si–O. Atoms other than H, N, O, S and halogens that lie over 1.2 Å from the first places that they best match: 4 Si (up to 2.2 Å). Its top, from which heights count, lies 0.6 Å above the first form's. A real surface needn't have this form.", "search": "Basin hopping with short anneals, on the learned potentials PET-MAD-XS and PET-MAD-S (1.6), which have no spin, tried 9,639 structures, with the added atoms on the surface, in its bonds and beneath it. From the lowest, 200 more were tried on another learned potential. The lowest from a search that began on the surface as it was first made was a start and a candidate too. The lowest structures at a neighbouring coverage (after a further search) and with other added elements were also tried here, first on a learned potential. The structure shown was missed by this coverage's own search, and found by a further search from a neighbouring coverage's lowest. The surface's own atoms could move, but none was added or lost. A structure didn't count if a molecule had come off (but for a hydride that hydrogen bonds hold), if two like added atoms had bonded, if one lay among the held atoms, or if it stood over 6 Å above the starting top. DFT calculated 25 of them and relaxed 20, with PET-MAD-S choosing the optimiser's steps. The lowest in this cell needn't be the real surface's form, nor one that it can reach.", "known_errors": "This surface's values haven't been checked against measurements. On elemental metals, r²SCAN+rVV10 overbound 14 measured adatoms by a mean 12% of their bonds (0.41 eV), and RPBE erred by 5%. Against nine measured enthalpies of reactions among main-group gases, the bare electronic energies were off by a mean 2% (0.16 eV) in r²SCAN+rVV10, 8% in RPBE, 5% in rev-vdW-DF2 and 2% in HSE06. Against four of tungsten's fluorides, which also lack spin–orbit coupling, r²SCAN+rVV10 overbound by a mean 7% (0.9 eV). Removal energies haven't been checked against measurements, and aren't etch rates. They can jump by several eV between coverages, with how well the hole heals. Of about 1,600 whose remaining atoms another calculation also reached, a fifth were over 10% lower with the rest in its lowest known form. RPBE's removal energies can be far below the others'. In one test each on Si, TiN and HfO₂, relaxing the slabs in RPBE at its own volume raised them by 1, 5 and 19% (up to 0.65 eV), which closed under a fifth of that difference. A second search, twice as hard and from another seed, ended over 0.05 eV a cell above or below the first in 3 of 78 plain overlayers, and in 33 of 76 rebuilt layers. Those 33 differed by a median 3% of the mean reaction energy (0.04 eV), and four by over 10%. On the same structures and one k-point, VASP differed from our DFT code by a mean 0.7% in both 173 reaction energies (0.01 eV) and 100 removal energies (0.03 eV). Lower structures can still have been missed. A rebuilt layer's shift of levels depends on the structure that its search ended in, which all the methods share. In 76 such layers a second search moved it by a mean 22% (0.24 eV) in r²SCAN+rVV10, and by up to 2 eV, with a change of sign. It moved 78 plain overlayers' shifts by a mean 4%, and seven of those by 0.05 to 0.5 eV.", "lowest_structure_in_r²SCAN+rVV10": "Back bonds broken in the cell: 6. Added atoms that lie beneath a neighbour, other than H on N, O or a halogen: 0. Atoms other than H, N, O, S and halogens that lie over 1.2 Å from the starting places that they best match: 3 Si (up to 2.3 Å). Still whole: 0 of the 8 HF. These changes count from the rearranged start. Of the back bonds of the surface as it was first made it breaks fewer (4), so some may only undo that rearrangement. New bonds to the starting surface's terminal groups aren't counted, though those can take part. Formed, and still on the surface: 3 H₂O and 1 H₃O⁺.", "reaction_energies_eV (negative is downhill)": [{"reaction": "HF(g) → HF(surface, split or whole)", "mean_from_the_starting_surface": {"r²SCAN+rVV10": -0.96, "RPBE": -0.54, "rev-vdW-DF2": -0.85, "HSE06": -0.75}, "methods_on_its_sign": "they agree", "mean_from_6_to_8_in_the_cell": {"r²SCAN+rVV10": -0.84, "RPBE": -0.19, "rev-vdW-DF2": -0.67, "HSE06": -0.5}}], "taking_off_an_atom": {"about": "The energy to take one atom of the surface into the gas, alone or with ligands from within 5 Å. PET-MAD-S ranked up to 12 unlike atoms that have enough within that reach, mostly with only their own and the nearest others, and DFT relaxed what the easiest of those left behind. That had no further search, so each value is an upper bound on its reaction's energy in this cell. A lone atom was taken from a modified site. Bonds and moves are net changes, since a like atom can drop into the hole. Only these products were tried.", "from_this_surface": [{"leaves_as": "SiF₄(g)", "its_unpaired_electrons_in_r²SCAN+rVV10": 0, "energy_eV": {"r²SCAN+rVV10": 2.74, "RPBE": 1.3, "rev-vdW-DF2": 2.35, "HSE06": 2.05}, "methods_on_the_sign": "they agree", "bonds_cut": {"Si–O": 2, "Si–F": 1}, "net_bonds_gained_by_the_rest": {"Si–O": 1}, "its_ligands": "It had 3 of its 4 ligands, and took 1 from other atoms.", "atoms_tried": 4, "largest_move_of_the_rest_Å": 4.42}, {"leaves_as": "H₂O(g)", "its_unpaired_electrons_in_r²SCAN+rVV10": 0, "energy_eV": {"r²SCAN+rVV10": 0.64, "RPBE": 0.17, "rev-vdW-DF2": 0.57, "HSE06": 0.38}, "methods_on_the_sign": "they agree", "its_ligands": "It had 2 of its 2 ligands already.", "atoms_tried": 12, "largest_move_of_the_rest_Å": 1.62}]}, "the_modified_layer": {"about": "All in r²SCAN+rVV10, as means over each group. For the surface's own atoms, two numbers are the values before and after the modification. Bonds are judged by distance. A back bond joins two of the starting surface's atoms, other than H and terminal groups, and counts as broken once it's 25% longer or another atom has gone into it. ICOHP (more negative for a stronger covalent bond, and not a bond energy) and the bond order ICOBI come from our DFT code's own, still provisional projection, and compare only between bonds of the same elements. Bader's charges are left out where their basins are in doubt. Löwdin's depend on the projection, and show only trends.", "added_atoms": [{"atoms": "8 F, bonded to 1 Si", "height_over_those_Å": 0.49, "Bader_charge_e": -0.86, "Löwdin_charge_e": -0.49, "F–Si": {"length_Å": 1.614, "range_Å": [1.57, 1.72], "ICOHP_eV": -8.46, "ICOBI": 0.62}}, {"atoms": "8 H, bonded to 1 O", "height_over_those_Å": -0.19, "Bader_charge_e": 0.65, "Löwdin_charge_e": 0.42, "H–O": {"length_Å": 0.99, "range_Å": [0.96, 1.03], "ICOHP_eV": -8.98, "ICOBI": 0.72}}], "lowest_and_highest_added_atom_over_the_starting_top_Å": [-4.12, 0.47], "mean_distance_to_the_nearest_like_added_atom_Å": {"H": 2.34, "F": 2.85}, "the_surface's_atoms": [{"atoms": "5 O, bonded to 1 H of the added atoms", "rise_Å": 0.07, "Bader_charge_e": [-1.59, -1.31], "change_of_Löwdin_charge_e": 0.1, "back_bonds_an_atom": {"before": 1.2, "kept": 0.4, "broken": 0.8}, "kept_back_bonds": {"to": "Si", "length_Å": [1.625, 1.618], "ICOHP_eV": [-8.96, -9.22], "ICOBI": [0.754, 0.802]}}, {"atoms": "1 lifted O, bonded to 3 H of the added atoms", "rise_Å": 1.59, "Bader_charge_e": [-1.68, -1.25], "change_of_Löwdin_charge_e": 0.29, "back_bonds_an_atom": {"before": 2.0, "kept": 0.0, "broken": 2.0}}, {"atoms": "3 Si, bonded to 1 F of the added atoms", "rise_Å": 0.11, "Bader_charge_e": [3.35, 3.37], "change_of_Löwdin_charge_e": 0.06, "back_bonds_an_atom": {"before": 3.3, "kept": 2.0, "broken": 1.3}, "kept_back_bonds": {"to": "O", "length_Å": [1.633, 1.61], "ICOHP_eV": [-8.76, -9.13], "ICOBI": [0.737, 0.767]}}, {"atoms": "1 Si, bonded to 2 F of the added atoms", "rise_Å": 0.73, "Bader_charge_e": [3.34, 3.38], "change_of_Löwdin_charge_e": 0.15, "back_bonds_an_atom": {"before": 3.0, "kept": 2.0, "broken": 1.0}, "kept_back_bonds": {"to": "O", "length_Å": [1.623, 1.597], "ICOHP_eV": [-8.9, -9.34], "ICOBI": [0.757, 0.788]}}, {"atoms": "1 Si, bonded to 3 F of the added atoms", "rise_Å": 0.17, "Bader_charge_e": [3.36, 3.39], "change_of_Löwdin_charge_e": 0.08, "back_bonds_an_atom": {"before": 3.0, "kept": 2.0, "broken": 1.0}, "kept_back_bonds": {"to": "O", "length_Å": [1.627, 1.663], "ICOHP_eV": [-8.83, -8.27], "ICOBI": [0.744, 0.691]}}], "broken_back_bonds_in_the_cell": 6, "held_by_hydrogen_bonds_alone": {"H₂O": 3, "H₃O⁺": 1}}, "levels_eV": {"about": "The edges are the highest filled and lowest empty levels on the mesh, from the vacuum over the top face. The whole slab's are often states of its untreated back, so the upper half's take only levels with a third or more of their weight above about the starting slab's middle, and can jump by 1 eV or more as a level crosses that share. They are a thin slab's, which may be surface states, and aren't the bulk's ionisation energy or electron affinity.", "edges": {"r²SCAN+rVV10": {"before": {"whole_slab": [-8.07, -1.61], "upper_half": [-8.07, -1.61]}, "after": {"whole_slab": [-8.28, -2.19], "upper_half": [-8.28, -2.19]}}, "HSE06": {"before": {"whole_slab": [-9.01, -1.45], "upper_half": [-9.01, -1.45]}, "after": {"whole_slab": [-9.27, -1.99], "upper_half": [-9.27, -1.99]}}}, "rise_of_the_vacuum_level_over_the_held_atoms'_potential": {"r²SCAN+rVV10": 0.66, "RPBE": 0.62, "rev-vdW-DF2": 0.64, "HSE06": 0.66}}, "other_structures": {"others_that_r²SCAN+rVV10_relaxed_to_within_0.01_to_0.2_eV_a_cell": 2, "some_with_other_sites_or_bonds (which needn't be the next lowest)": [{"r²SCAN+rVV10_energy_above_this_one_eV_a_cell": 0.37, "added_atoms": "8 H bonded to 1 O; 7 F bonded to 1 Si; 1 F bonded to 1 Si, with at least one of those over 0.6 Å above it. Broken bonds of the surface's own: 6. New ones: 2."}, {"r²SCAN+rVV10_energy_above_this_one_eV_a_cell": 1.53, "added_atoms": "4 F bonded to 1 H; 4 H bonded to 1 F; 4 H bonded to 1 O; 3 F bonded to 1 Si; 1 F held by hydrogen bonds alone. Broken bonds of the surface's own: 0."}]}, "structure": {"about": "Relaxed in r²SCAN+rVV10, in Cartesian Å, and without its 37 deepest atoms.", "cell": [[12.048, 0.0, 0.0], [-0.184, 12.041, 0.0], [0.0, 0.0, 30.0]], "added": ["F 2.16 8.59 13.62", "H 10.54 9.80 12.31", "H 7.40 3.10 12.22", "F 0.67 10.05 12.18", "H 4.99 6.39 12.04", "H 8.60 1.99 11.94", "F 11.95 4.99 11.94", "F 7.63 5.57 11.74", "H 8.84 3.60 11.70", "H 8.39 10.03 11.65", "F 11.60 1.02 11.58", "F 8.01 7.65 10.79", "F 9.40 4.55 10.64", "H 3.44 5.21 10.14", "F 4.16 3.35 9.89", "H -0.05 8.29 9.03"], "others": ["H 3.82 5.54 12.59", "O 9.69 9.35 12.43", "O 4.76 5.51 12.38", "O 8.39 2.93 12.31", "Si 1.50 8.70 12.19", "H 5.50 4.16 12.08", "O 0.50 7.47 12.03", "H 9.80 8.49 12.00", "O 5.89 3.26 11.83", "O 5.20 8.13 11.37", "O 9.03 0.73 11.28", "H 8.30 11.89 11.22", "Si 11.71 6.36 11.20", "H 6.15 8.21 11.20", "O 10.16 6.76 11.17", "O 7.72 10.54 11.10", "O 2.66 8.76 11.10", "O 4.46 10.66 10.78", "Si 8.70 6.12 10.67", "Si 4.15 9.08 10.57", "Si 10.47 0.69 10.54", "O 5.42 1.10 10.40", "Si 5.54 2.70 10.35", "H 7.89 10.23 10.20", "O 2.84 5.97 10.11", "O 10.52 11.25 9.95", "O 0.24 6.24 9.69", "Si 4.61 11.84 9.69", "O 11.88 9.06 9.59", "O 10.55 1.84 9.41", "O 6.66 3.13 9.28", "O 3.35 0.23 9.11", "O 8.33 5.98 9.06", "Si 1.66 5.89 9.00", "O 4.20 8.84 8.97", "Si 11.48 10.47 8.91", "O 0.72 11.38 8.67", "O 5.56 11.33 8.47", "O 6.61 7.92 8.46", "O 1.68 4.42 8.36", "O 7.70 0.92 8.24", "Si 2.07 0.30 8.14", "O 8.10 10.43 8.12", "O 1.54 1.82 8.08", "Si 7.41 2.50 8.00", "Si 7.90 7.06 7.97", "Si 10.28 2.38 7.92", "Si 5.17 8.24 7.83", "O 1.85 7.01 7.83", "O 8.87 3.17 7.82", "O 9.16 8.06 7.73", "Si 6.98 11.53 7.72", "O 10.68 10.19 7.52", "O 11.50 3.34 7.47", "Si 1.06 3.23 7.47", "O 4.45 6.89 7.27", "Si 9.20 9.59 7.24", "O 10.24 1.09 6.92", "O 6.47 2.62 6.70", "O 2.31 11.82 6.69", "Si 2.95 7.03 6.64", "O 5.33 9.28 6.56", "O 7.47 6.44 6.54", "O 6.86 11.43 6.10"]}, "beyond_DFT": {"method": "The RPA is exact exchange and the random-phase approximation's correlation on PBEsol's orbitals, in our DFT code, as single points without spin on the r²SCAN+rVV10 structures, and rSE adds renormalised single excitations. The slabs have one shifted k-point, or 2×2 where that needed a large correction, and 10 Å or more of vacuum, and the response a cutoff of 200 eV, with our DFT code's own corrections for the mesh and that cutoff. A 2×2 mesh moved three such energies by at most 2%, and six with large corrections by 1 to 22% (about 0.02 eV at most). 400 eV moved three on Si(100) by about 1%. These values haven't been checked against measurements.", "k_mesh": "1×1", "reaction": "HF(g) → HF(surface, split or whole)", "mean_from_the_starting_surface_eV": {"RPA": -0.77, "RPA+rSE": -0.91}}, "run_times": ["r²SCAN+rVV10 relaxation of the starting surface in our DFT code, with other functionals' single points, 2 runs (101 atoms): 621 to 780 s each on 16 vCPUs (AMD EPYC).", "r²SCAN+rVV10 relaxations of a gas in our DFT code, with other functionals' single points, 3 runs (2 to 5 atoms): 69 to 1,851 s each on 8 vCPUs (AMD EPYC).", "relaxations with the treatment undone, on the learned potential PET-MAD-S (1.6): 31 s on 16 vCPUs (AMD EPYC 9755).", "HSE06 single points in our DFT code, from r²SCAN+rVV10's states (101 atoms): 789 s on 32 vCPUs (Intel Xeon).", "basin hopping on the learned potentials PET-MAD-XS and PET-MAD-S (1.6), 3 runs (117 atoms): 3,176 to 4,507 s each on 16 vCPUs (AMD EPYC).", "random changes to structures, with no calculation: 9 s on 4 vCPUs (AMD EPYC).", "relaxations with a learned potential, and not DFT, 3 runs (117 atoms): 2 to 40 s each on one shared H100.", "r²SCAN+rVV10 relaxations of a coverage's candidates in our DFT code, with other functionals' single points, 2 runs (117 atoms): 1,371 to 5,177 s each on 16 vCPUs (AMD EPYC 9755, Intel Xeon).", "r²SCAN+rVV10 relaxations of the surfaces that products leave behind, in our DFT code, with other functionals' single points (114 atoms): 2,602 s on 16 vCPUs (AMD EPYC 9755).", "HSE06 single points in our DFT code, from r²SCAN+rVV10's states (117 atoms): 70 s on one H100.", "the RPA on PBEsol's orbitals, in our DFT code, 2 runs (101 to 117 atoms): 65 to 69 s each on one H100.", "the RPA on PBEsol's orbitals, in our DFT code (2 atoms): 10 s on one H200."]}